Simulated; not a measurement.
{"formula": "Na3CeY2Se6", "space_group": "C2/m", "property": "magnetic ordering temperature, exchange couplings and magnons", "method": {"name": "r²SCAN+rVV10 fit to collinear orders' energies, with a classical Monte Carlo", "program": "The DFT code and UppASD 6.0.2", "known_error": "Our tests had too few crystals with such spins to give its error."}, "notes": ["These values belong to the calculated collinear order, which may well not be the real one, and another order would have others.", "The couplings are from the energies of collinear orders, with the relaxed crystal held. 10 runs were made, in cells of up to 24 atoms. The k-meshes have 30 to 32 points.", "The Curie–Weiss temperature is much rougher than an ordering temperature, and can have the wrong sign where couplings compete.", "With the same couplings, quantum spins S would have mean-field and Curie–Weiss temperatures (S + 1)/S times as large as these classical ones.", "The remaining notes are on the crystal's structure and ground state.", "r²SCAN leaves the 4f electron of trivalent Ce at the Fermi level, which can make an insulator a metal. A partly filled 4f shell has several states in r²SCAN, and a calculation can end in one that is up to 0.1 eV per atom above the lowest.", "r²SCAN+rVV10 can choose the wrong magnetic order, or give one to a crystal that really has none."], "caution": "Some of these results are doubtful; see the notes after them.", "structure": {"cell": {"a": 7.232, "b": 12.529, "c": 7.274, "beta": 109.39}, "sites": [["Na", "2a", 0, 0, 0], ["Na", "4g", 0, 0.3347, 0], ["Ce", "2d", 0, 0.5, 0.5], ["Y", "4h", 0, 0.1669, 0.5], ["Se", "4i", 0.2361, 0, 0.7358], ["Se", "8j", 0.2498, 0.3288, 0.7353]], "relaxed_in": "r²SCAN+rVV10", "starting_structure": "a calculated one from the Alexandria database"}, "values": {"curie_temperature_K": null}, "ground_state": {"method": "r²SCAN+rVV10", "program": "dft", "energy_above_hull_meV_per_atom": 4, "magnetic_order": "ferromagnetic", "kind_of_order_is_decided_in_this_method": false}, "notes_on_the_results": {"notes": ["Those differ slightly, which adds to the error of any difference between the runs, and can by itself fail a check.", "Because of the f moments of Ce, none of the figures below is given as a value.", "They are fitted to E = −Σ J e·e over pairs of unit vectors, so a positive J favours parallel spins. There are 5 couplings, out to 9.4 Å, which take in those of longer bonds. They have as many terms as there are energies, so nothing tests the fit. The spins are Ce 1.0 μB, by the orders' net moments. Spin–orbit coupling is left out, and the functional describes the f moments of Ce badly, so what follows may be far from the truth.", "The chief couplings in meV, each with the first atom's number of such neighbours: Ce–Ce +0.06 (6 at 7.23 Å), +0.01 (2 at 7.27 Å), −0.01 (2 at 8.38 Å), 0.00 (4 at 9.37 Å).", "All of one atom's couplings add up to: Ce +0.36 meV.", "In the model this order is stable against every small turn, so no spiral, canting or other order lies lower.", "In a classical Monte Carlo (UppASD) it orders at 0.61 K, against 1.4 K in mean field. In one direction the order has next to no stiffness, so the Monte Carlo's figure depends much on the shape of the sample that was simulated, and isn't given as a value. The Curie–Weiss temperature is +1.4 K for these classical spins.", "Magnons, by UppASD's linear spin-wave theory without anisotropy: their band is 1.1 meV wide, and the stiffness D of ħω = Dq² is 1.6 meV Å², the geometric mean of three principal values that run from 0.04 to 9.3. That is an exchange stiffness A of 0.00 pJ/m.", "The remaining notes are on the crystal's structure and ground state.", "The magnetic order is undecided, since the lowest states are too close to rank with confidence. The spins lie 7.2 Å or more apart and hardly couple, so they would be paramagnetic at all but the lowest temperatures.", "Beside the open 4f shell of trivalent Ce, the gap in r²SCAN+rVV10 usually opens at the 4f levels, and one of this size was typically a third of HSE06's in our tests."]}, "run_times": {"this_property": ["r²SCAN+rVV10 single point, 6 runs (24 atoms, spin-polarised): from 44 s (32 k-points) to 2.4 min (30 k-points) on 16 vCPUs, summing to 11 min.", "r²SCAN+rVV10 single point, 4 runs (24 atoms, 32 k-points, spin-polarised): 39 to 94 s each on 16 vCPUs (Intel Xeon), summing to 3.6 min.", "UppASD, classical Heisenberg Monte Carlo temperature scan with the model's ground state and spin waves (1 spin and 7 couplings per cell, supercells of some thousands of spins): 19 s on 16 vCPUs (AMD EPYC).", "Together these used 3.9 vCPU-hours."]}}